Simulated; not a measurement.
{"formula": "Ti4Fe2Ga5", "space_group": "P2/m", "property": "magnetic moments under pressure", "method": {"name": "r²SCAN, from cells of slightly less and more volume with the shape and atoms relaxed, at 0 K", "program": "dft", "known_error": "In our tests of r²SCAN on three strongly magnetic metals, the net moment's fall with pressure was within 12% of the measured one in two of them, but three times too small in YFe₂, and in 29 crystals whose d ln m/d ln V was 1 or more, another meta-GGA found no magnetic order in half, and typically differed by a factor of two in the rest."}, "notes": ["The remaining notes are on the crystal's structure and ground state.", "r²SCAN puts the magnetic metals Cr, Fe and Co too low in energy beside many of their compounds, so one that has been made can seem unstable, most of all where that element is among its competing phases.", "r²SCAN can give a metal moments that are too large, or that the real one lacks, and can choose the wrong order."], "structure": {"cell": {"a": 6.688, "b": 3.001, "c": 8.304, "beta": 94.98}, "sites": [["Ti", "2m", 0.276, 0, 0.5609], ["Ti", "2m", 0.3208, 0, 0.1429], ["Fe", "2n", 0.4261, 0.5, 0.3614], ["Ga", "1b", 0, 0.5, 0], ["Ga", "2n", 0.0455, 0.5, 0.3244], ["Ga", "2n", 0.3343, 0.5, 0.855]], "relaxed_in": "r²SCAN", "starting_structure": "a calculated one from the Alexandria database"}, "values": {"log_moment_slope_with_log_volume": 4.04, "hydrostatic_bulk_modulus_GPa": 114}, "ground_state": {"method": "r²SCAN", "program": "dft", "energy_above_hull_meV_per_atom": 84, "magnetic_order": "ferromagnetic"}, "notes_on_the_results": {"notes": ["With 2% less and more volume (steps of 0.02 in ln V), and the shape and atoms relaxed, in the same magnetic order, the pressure changes by +2.39 and −2.18 GPa, which is a bulk modulus of 114 GPa. Each 1% of volume changes a by 0.30%, b by 0.45% and c by 0.25%, and the angles too.", "The integral of the spin density's size, which is 0.43 μB per atom, changes by −8.31% when squeezed and by +7.85% when stretched, so d ln m/d ln V is 4.04. The net moment changes by −0.045 and +0.037 μB per formula unit."]}, "run_times": {"this_property": ["r²SCAN relaxation in a fixed cell, 9 runs (11 atoms, 540 k-points, spin-polarised): from 42 s (2 steps) to 2.7 min (4 steps) on 16 vCPUs, summing to 17 min."]}}